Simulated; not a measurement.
{"formula": "NaBaP", "space_group": "P-62m", "property": "lattice thermal conductivity", "of": {"temperature_K": 600}, "method": {"name": "the phonons' Boltzmann equation with three-phonon, four-phonon and isotope scattering, and wave-like tunnelling between branches, on forces from r²SCAN+rVV10", "program": "The DFT code, phono3py 4.13 and FourPhonon 1.3, with our own scripts for the force constants", "known_error": "In our test of r²SCAN near 300 K on 7 crystals with such strongly damped phonons, it was typically a factor of 1.4 from the measured value, and mostly too low."}, "notes": ["The conductivity is a mean over directions, for the perfect lattice as it is at 0 K, whether or not that survives to this temperature.", "The force constants were fitted to the forces in 100 randomly displaced supercells, with Born charges found by perturbation theory with r²SCAN.", "The strongest bonds set the cubic forces' share, which says little of a loosely held atom.", "The carriers' medians are weighted by the heat that each mode carries, and that of the free path needn't be the product of the other two. These medians follow whichever modes still carry the heat, so more scattering can raise them.", "Branches are counted from the lowest at each wavevector.", "The phonons' mesh has 1,053 wavevectors, and a listed mode's share of the heat is that of all its equivalent wavevectors together. The modes nearest Γ also stand for the longer waves that the mesh misses, so their shares, and those of the lowest frequencies, depend on the mesh.", "Tunnelling between branches is in the conductivity, and is left out of the shares of the heat and of the medians.", "Wavevectors q are in the reciprocal axes of the conventional cell.", "The remaining notes are on the crystal's structure and ground state.", "The gap in r²SCAN+rVV10 is typically 20 to 30% too narrow, by our tests."], "caution": "Some of these results are doubtful; see the notes after them.", "values": {"conductivity_W_per_m_K": 1.1, "conductivity_by_axis_W_per_m_K": {"a": 1.0, "b": 1.0, "c": 1.4}, "isotopically_pure_conductivity_W_per_m_K": 1.1, "conductivity_in_100_nm_grains_W_per_m_K": 0.95, "conductivity_by_axis_within_one_100_nm_grain_W_per_m_K": {"a": 0.86, "b": 0.86, "c": 1.1}, "frequency_below_which_heat_is_carried_in_100_nm_grains_cm-1": {"50%": 47, "90%": 144}, "percent_of_heat_by_the_lowest_three_branches_in_100_nm_grains": 71, "lattice_thermal_diffusivity_mm2_per_s": 0.79, "isochoric_heat_capacity_MJ_per_m3_K": 1.46, "heat_carriers": {"median_free_path_nm": 14, "median_speed_km_per_s": 2.3, "median_lifetime_ps": 6.2, "percent_of_heat_capacity_that_carries_half_the_heat": 0.95}, "frequency_below_which_heat_is_carried_cm-1": {"50%": 43, "90%": 133}, "percent_of_heat_by_frequency_cm-1": {"0 to 20": 13, "20 to 40": 34, "40 to 60": 27, "60 to 80": 13, "80 to 100": 4, "100 to 120": 0, "120 to 140": 2, "140 to 160": 3, "160 to 180": 2, "over 180": 4}, "percent_of_heat_by_branch": {"1": 25, "2": 21, "3": 30, "4": 1, "5": 1, "6": 2, "7 to 27": 18}, "modes_that_carry_the_most_heat": [{"branch": 3, "at": "q = (1/9, 0, 0)", "equivalent_wavevectors": 6, "frequency_cm-1": 22, "speed_km_per_s": 4.0, "lifetime_ps": 23, "percent_of_heat": 6.1}, {"branch": 3, "at": "q = (1/9, 0, 1/13)", "equivalent_wavevectors": 12, "frequency_cm-1": 34, "speed_km_per_s": 4.2, "lifetime_ps": 8.2, "percent_of_heat": 4.5}, {"branch": 3, "at": "q = (0, 0, 1/13)", "equivalent_wavevectors": 2, "frequency_cm-1": 25, "speed_km_per_s": 4.4, "lifetime_ps": 33, "percent_of_heat": 4.1}, {"branch": 1, "at": "q = (1/9, 0, 1/13)", "equivalent_wavevectors": 12, "frequency_cm-1": 19, "speed_km_per_s": 2.3, "lifetime_ps": 23, "percent_of_heat": 3.9}, {"branch": 1, "at": "q = (1/9, 0, 0)", "equivalent_wavevectors": 6, "frequency_cm-1": 13, "speed_km_per_s": 2.3, "lifetime_ps": 31, "percent_of_heat": 2.8}, {"branch": 3, "at": "q = (1/9, 0, 2/13)", "equivalent_wavevectors": 12, "frequency_cm-1": 53, "speed_km_per_s": 3.9, "lifetime_ps": 7.3, "percent_of_heat": 2.6}, {"branch": 3, "at": "q = (1/9, 1/9, 1/13)", "equivalent_wavevectors": 12, "frequency_cm-1": 46, "speed_km_per_s": 3.8, "lifetime_ps": 6.6, "percent_of_heat": 2.4}, {"branch": 2, "at": "q = (1/9, 0, 0)", "equivalent_wavevectors": 6, "frequency_cm-1": 15, "speed_km_per_s": 2.7, "lifetime_ps": 19, "percent_of_heat": 2.3}], "heat_capacity_weighted_anharmonic_linewidth_percent_of_frequency": 5.2, "cubic_forces_at_classical_thermal_displacements_percent_of_harmonic": 26, "four_phonon_percent_of_heat_carrying_phonons_scattering": 11, "tunnelling_percent_of_conductivity": 15}, "structure": {"cell": {"a": 7.902, "c": 4.67}, "sites": [["Na", "3f", 0.2417, 0, 0], ["Ba", "3g", 0.5859, 0, 0.5], ["P", "1b", 0, 0, 0.5], ["P", "2c", "1/3", "2/3", 0]], "relaxed_in": "r²SCAN+rVV10", "starting_structure": "a measured one from the Crystallography Open Database"}, "ground_state": {"method": "r²SCAN+rVV10", "program": "dft", "energy_above_hull_meV_per_atom": 0, "magnetic_order": "none"}, "notes_on_the_results": {"notes": ["The conductivity would be 12% higher without four-phonon scattering, and unchanged in the relaxation-time approximation.", "Our own correction for the longest sound waves, which phono3py's mesh samples poorly, gives 10% of the conductivity.", "The grains' walls are taken to scatter every phonon. The conductivity in grains includes 0.18 W/(m K) of tunnelling, which was calculated again with the walls' scattering added to the modes' widths. The values by axis within one grain include tunnelling.", "Tunnelling isn't calculated again for the mean values without four-phonon scattering and with one isotope of each element, but is held at 0.17 W/(m K).", "By the fitted force constants, the lowest optical mode at Γ is 69 cm⁻¹, moving the atoms mostly along c, with 100% of its kinetic energy on Ba; and the lowest mode of the waves that double the cell, at M, is 47 cm⁻¹, moving the atoms mostly perpendicular to c, with 88% of its kinetic energy on Ba. A mode can be low because its atoms are heavy, so these shares needn't show which atom is held most loosely.", "At 600 K its phonons are strongly damped. Heat then also shifts their frequencies, which is left out, and can change the value by a third or more.", "A separate calculation of its harmonic spectrum, by frozen waves, found no imaginary mode at its own wavevectors."]}, "run_times": {"this_property": ["Drawing of randomly displaced supercells: 1 s on 4 vCPUs (AMD EPYC).", "r²SCAN+rVV10 single point, 84 runs: from 6 s (45 atoms, 4 k-points) to 15 s (45 atoms, 2×2×2 k-mesh) on 16 vCPUs (AMD EPYC), summing to 14 min.", "r²SCAN+rVV10 single point, 20 runs: from 13 s to 19 s (both of those: 27 atoms, 2×2×2 k-mesh) on 4 vCPUs (AMD EPYC), summing to 5.5 min.", "r²SCAN DFPT permittivity and Born charges with their ground state (9 atoms, 112 k-points, further k-points of its own for the field's response): 29 s on 16 vCPUs (AMD EPYC).", "phono3py and FourPhonon, phonon Boltzmann transport with three-phonon scattering and randomly sampled four-phonon processes, after a fit of force constants to given forces (9 atoms, 1,053 three-phonon q-points): 2.6 min on 16 vCPUs (Intel Xeon).", "Together these used 5.0 vCPU-hours."]}}